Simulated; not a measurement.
{"series": "Ions by the loss of NHMe2 from In(NHMe2)X3, in the gas", "what_changes": "the ligand X", "about": "These values are gathered from the members' own records, and the series may have further members that aren't given here. A pair of members is compared in the methods that have both. The methods disagree on it if two put it in opposite orders, each by more than any stated margin, and it's otherwise too close to tell if one is within that margin. Signs are counted likewise. A percentage is null where the mean size is within the margin. Agreement between methods doesn't show that they're right.", "quantities": [{"quantity": "the threshold at 0 K of dissociative ionisation, in eV", "methods_and_checks": ["A threshold is the least energy that an electron has to bring for the parts at rest, with no barrier or resonance calculated, and a negative one means that the step gives out energy. Single points in PySCF, in a triple-zeta basis with diffuse functions (quadruple zeta for CCSD(T)), on ωB97X-D3(BJ) structures, with a shared spin–orbit shift and, unless the value is vertical, zero-point energy. A member may never have been made. Each ion has the lowest form that any start reached. Other isomers weren't searched for, and may lie lower. The check that follows covers only the members that are marked as within it. On 16 measured thresholds of dissociative ionisation (of halomethanes, three hydrides and three carbonyls), ωB97M-V is off by a mean of 0.25 eV (2.1%), which passes the limit of 3% that was set beforehand, as do its trends."], "members": [{"member": "e⁻ + InH3(NHMe2) → InH3⁺ (as loosely held pieces) + HNMe2 + 2 e⁻ (X = H)", "note": "InH3⁺ has 1 stretched or broken In–H bond (2.45 Å). Without the long bond, its pieces are InH2 (Hirshfeld charge +0.85) and H (Hirshfeld charge +0.15). So this value isn't comparable with an intact ion's.", "ωB97M-V": 10.54, "PBE0-D3(BJ)": 10.34, "r²SCAN-D4": 10.42, "B2GP-PLYP-D3(BJ)": 10.42, "CCSD(T)": 10.57}, {"member": "e⁻ + InMe3(NHMe2) → InMe3⁺ + HNMe2 + 2 e⁻ (X = Me)", "ωB97M-V": 8.87, "PBE0-D3(BJ)": 8.66, "r²SCAN-D4": 8.58, "B2GP-PLYP-D3(BJ)": 8.79, "CCSD(T)": 8.95}, {"member": "e⁻ + InF3(NHMe2) → InF3⁺ + HNMe2 + 2 e⁻ (X = F)", "note": "ωB97M-V is 0.37 eV from CCSD(T) for this value, so the main value is unsure.", "ωB97M-V": 14.6, "PBE0-D3(BJ)": 14.39, "r²SCAN-D4": 14.23, "B2GP-PLYP-D3(BJ)": 14.89, "CCSD(T)": 14.96}, {"member": "e⁻ + InCl3(NHMe2) → InCl3⁺ + HNMe2 + 2 e⁻ (X = Cl)", "ωB97M-V": 12.53, "PBE0-D3(BJ)": 12.3, "r²SCAN-D4": 12.28, "B2GP-PLYP-D3(BJ)": 12.57, "CCSD(T)": 12.67}, {"member": "e⁻ + InBr3(NHMe2) → InBr3⁺ + HNMe2 + 2 e⁻ (X = Br)", "ωB97M-V": 11.62, "PBE0-D3(BJ)": 11.42, "r²SCAN-D4": 11.42, "B2GP-PLYP-D3(BJ)": 11.64, "CCSD(T)": 11.76}], "agreement": {"margin": 0.05, "all methods": {"on_each_member's_sign": {"agree": 5, "disagree": 0}, "on_each_pair's_order": {"agree": 10, "disagree": 0}}, "PBE0-D3(BJ) against ωB97M-V": {"on_each_member's_sign": {"agree": 5, "disagree": 0}, "on_each_pair's_order": {"agree": 10, "disagree": 0}, "mean_difference": -0.21, "mean_absolute_difference_as_percent_of_the_mean_size": 1.8, "mean_absolute_difference_in_changes_between_members_as_percent_of_their_mean_size": 0.5}, "r²SCAN-D4 against ωB97M-V": {"on_each_member's_sign": {"agree": 5, "disagree": 0}, "on_each_pair's_order": {"agree": 10, "disagree": 0}, "mean_difference": -0.246, "mean_absolute_difference_as_percent_of_the_mean_size": 2.1, "mean_absolute_difference_in_changes_between_members_as_percent_of_their_mean_size": 4.4}, "B2GP-PLYP-D3(BJ) against ωB97M-V": {"on_each_member's_sign": {"agree": 5, "disagree": 0}, "on_each_pair's_order": {"agree": 10, "disagree": 0}, "mean_difference": 0.03, "mean_absolute_difference_as_percent_of_the_mean_size": 0.9, "mean_absolute_difference_in_changes_between_members_as_percent_of_their_mean_size": 7.0}, "CCSD(T) against ωB97M-V": {"on_each_member's_sign": {"agree": 5, "disagree": 0}, "on_each_pair's_order": {"agree": 10, "disagree": 0}, "mean_difference": 0.15, "mean_absolute_difference_as_percent_of_the_mean_size": 1.3, "mean_absolute_difference_in_changes_between_members_as_percent_of_their_mean_size": 5.4}}}, {"quantity": "the threshold at 0 K of dissociative attachment, with the electron on what remains, in eV", "methods_and_checks": ["A threshold is the least energy that an electron has to bring for the parts at rest, with no barrier or resonance calculated, and a negative one means that the step gives out energy. Single points in PySCF, in a triple-zeta basis with diffuse functions (quadruple zeta for CCSD(T)), on ωB97X-D3(BJ) structures, with a shared spin–orbit shift and, unless the value is vertical, zero-point energy. A member may never have been made. Each ion has the lowest form that any start reached. Other isomers weren't searched for, and may lie lower. Thresholds of attachment aren't checked against measurements."], "members": [{"member": "e⁻ + InH3(NHMe2) → InH3⁻ + HNMe2 (X = H)", "ωB97M-V": 0.38, "PBE0-D3(BJ)": 0.3, "r²SCAN-D4": 0.26, "B2GP-PLYP-D3(BJ)": 0.47, "CCSD(T)": 0.39}, {"member": "e⁻ + InMe3(NHMe2) → InMe3⁻ + HNMe2 (X = Me)", "ωB97M-V": 0.6, "PBE0-D3(BJ)": 0.52, "r²SCAN-D4": 0.46, "B2GP-PLYP-D3(BJ)": 0.63, "CCSD(T)": 0.59}, {"member": "e⁻ + InF3(NHMe2) → InF3⁻ + HNMe2 (X = F)", "ωB97M-V": -0.81, "PBE0-D3(BJ)": -0.87, "r²SCAN-D4": -0.89, "B2GP-PLYP-D3(BJ)": -0.77, "CCSD(T)": -0.73}, {"member": "e⁻ + InCl3(NHMe2) → InCl3⁻ + HNMe2 (X = Cl)", "ωB97M-V": -0.91, "PBE0-D3(BJ)": -0.97, "r²SCAN-D4": -1.03, "B2GP-PLYP-D3(BJ)": -0.85, "CCSD(T)": -0.84}, {"member": "e⁻ + InBr3(NHMe2) → InBr3⁻ + HNMe2 (X = Br)", "ωB97M-V": -0.99, "PBE0-D3(BJ)": -1.05, "r²SCAN-D4": -1.12, "B2GP-PLYP-D3(BJ)": -0.93, "CCSD(T)": -0.93}], "agreement": {"margin": 0.05, "all methods": {"on_each_member's_sign": {"agree": 5, "disagree": 0}, "on_each_pair's_order": {"agree": 10, "disagree": 0}}, "PBE0-D3(BJ) against ωB97M-V": {"on_each_member's_sign": {"agree": 5, "disagree": 0}, "on_each_pair's_order": {"agree": 10, "disagree": 0}, "mean_difference": -0.068, "mean_absolute_difference_as_percent_of_the_mean_size": 9.2, "mean_absolute_difference_in_changes_between_members_as_percent_of_their_mean_size": 1.3}, "r²SCAN-D4 against ωB97M-V": {"on_each_member's_sign": {"agree": 5, "disagree": 0}, "on_each_pair's_order": {"agree": 10, "disagree": 0}, "mean_difference": -0.118, "mean_absolute_difference_as_percent_of_the_mean_size": 16.0, "mean_absolute_difference_in_changes_between_members_as_percent_of_their_mean_size": 2.9}, "B2GP-PLYP-D3(BJ) against ωB97M-V": {"on_each_member's_sign": {"agree": 5, "disagree": 0}, "on_each_pair's_order": {"agree": 10, "disagree": 0}, "mean_difference": 0.056, "mean_absolute_difference_as_percent_of_the_mean_size": 7.6, "mean_absolute_difference_in_changes_between_members_as_percent_of_their_mean_size": 3.1}, "CCSD(T) against ωB97M-V": {"on_each_member's_sign": {"agree": 5, "disagree": 0}, "on_each_pair's_order": {"agree": 10, "disagree": 0}, "mean_difference": 0.042, "mean_absolute_difference_as_percent_of_the_mean_size": 6.2, "mean_absolute_difference_in_changes_between_members_as_percent_of_their_mean_size": 5.4}}}]}